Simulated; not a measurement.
{"formula": "Mn3NiPd12", "space_group": "P4/mmm", "property": "orbital make-up of the electronic states", "method": {"name": "r²SCAN, with Löwdin's projections of the states", "program": "our DFT code", "known_error": "In our tests on 61 crystals, our DFT code and VASP agreed within 0.05 eV on a centre and 1 point on a share nine times in ten, but another choice of orbitals often changes a share by 10 to 60% of itself, and typically moves a centre by 0.1 eV, or by 0.3 for an early metal's d and 0.7 for a metal's p."}, "notes": ["Our DFT code projects the states on free atoms' orbitals, made orthogonal by Löwdin's method, and our own script averages over energy, so counts and shares are approximate.", "A shell's centre is the mean energy of the middle 80% of its filled states, over all its element's atoms, and its marks are the means around their 10% and 90% points. Its count includes its share of the bonds, so a formally empty shell has one too.", "Energies are from the Fermi level, and states are counted down to −12 eV. A shell may have gaps between its marks, so its centre is a mean and needn't be a level. Weight in a distant band can pull a mark far out, and the centre too.", "Densities of states are of both spins, and are converged to about 5%, except beside narrow peaks and in dips. Those at the Fermi level are averaged over about 0.1 eV, so beside a steep edge they take in its tail.", "The rest of the states lies in shells that aren't named, such as most elements' outer s, or in no orbital, as between the atoms. Most metals' empty p shells aren't projected on, so their neighbours' counts and shares take in part of that weight.", "The remaining notes are on the crystal's structure and ground state.", "r²SCAN can give a metal moments that are too large, or that the real one lacks, and can choose the wrong order."], "values": {"filled_shells": {"Mn 3d": {"electrons_per_atom": 5.4, "centre_eV": -2.91, "lower_mark_eV": -4.7, "upper_mark_eV": -1.1}, "Ni 3d": {"electrons_per_atom": 8.7, "centre_eV": -1.95, "lower_mark_eV": -3.9, "upper_mark_eV": -0.5}, "Pd 4d": {"electrons_per_atom": 9.3, "centre_eV": -2.75, "lower_mark_eV": -4.7, "upper_mark_eV": -0.8}}, "states_at_the_fermi_level_per_eV_per_atom": 0.87, "mean_states_per_eV_per_atom_in_ranges_from_the_fermi_level": {"−1.5 to 0 eV": 1.49, "−0.3 to 0 eV": 0.9, "0 to 0.3 eV": 0.77, "0 to 1.5 eV": 0.38}, "shares_at_the_fermi_level_percent": {"Pd 4d": 69, "Ni 3d": 16, "Mn 3d": 4, "the rest": 12}, "states_at_the_fermi_level_per_eV_per_atom_of_its_element": {"Mn 3d": 0.16, "Ni 3d": 2.16, "Pd 4d": 0.8}}, "structure": {"cell": {"a": 3.88, "c": 15.569}, "sites": [["Mn", "1a", 0, 0, 0], ["Mn", "2g", 0, 0, 0.252], ["Ni", "1b", 0, 0, 0.5], ["Pd", "1c", 0.5, 0.5, 0], ["Pd", "1d", 0.5, 0.5, 0.5], ["Pd", "2h", 0.5, 0.5, 0.2529], ["Pd", "4i", 0, 0.5, 0.1264], ["Pd", "4i", 0, 0.5, 0.3793]], "relaxed_in": "r²SCAN", "starting_structure": "a calculated one from the Alexandria database"}, "ground_state": {"method": "r²SCAN", "program": "our DFT code", "energy_above_hull_meV_per_atom": 20, "magnetic_order": "ferromagnetic"}, "notes_on_the_results": {"notes": ["Within 1.5 eV of the Fermi level the density of states, per eV and atom and averaged over about 0.1 eV, is highest (2.09) at the lower end of that range. Within 1.5 eV of the Fermi level it is lowest (0.17) at the upper end of that range."]}, "run_times": {"this_property": ["Our DFT code, r²SCAN single point with density of states (16 atoms, 243 k-points, 1,445-point k-mesh for the density of states, spin-polarised): 94 s on 16 vCPUs (AMD EPYC)."]}}